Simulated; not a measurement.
{"formula": "CdIn2S4", "space_group": "Fd-3m", "property": "relaxed structure and ground state", "method": {"name": "vdW-DF3-opt2", "program": "VASP 6.6.1", "in_general": "The crystal is relaxed with density functional theory in VASP, a plane-wave PAW code, using vdW-DF3-opt2, a nonlocal van der Waals functional, with spin. DFT starts from a learned potential's guess (PET-MAD or PET-OMat) where that lies near the starting structure, and from the starting structure too where the guess goes far. A few collinear magnetic orders are tried wherever a moment survives, and the relaxation keeps the starting symmetry unless such an order lowers it. All this is at 0 K, for perfectly ordered crystals, without zero-point energy, spin–orbit coupling or a Hubbard U. VASP gives the energies, forces and stresses, and our own optimiser moves the atoms and the cell, with the stress corrected for the finite cutoff.", "caveats": ["It is calculated as a normal spinel, with all the Cd on the tetrahedral sites. Real samples can be partly inverted."]}, "structure": {"origin_choice": 2, "cell": {"a": 10.922}, "sites": [["Cd", "8a", 0.125, 0.125, 0.125], ["In", "16d", 0.5, 0.5, 0.5], ["S", "32e", 0.2593, 0.2593, 0.2593]], "relaxed_in": "vdW-DF3-opt2", "starting_structure": "a measured one from the Crystallography Open Database", "before_relaxation": {"space_group": "Fd-3m", "origin_choice": 2, "cell": {"a": 10.797}, "sites": [["Cd", "8a", 0.125, 0.125, 0.125], ["In", "16d", 0.5, 0.5, 0.5], ["S", "32e", 0.261, 0.261, 0.261]]}}, "values": {"volume_Å3_per_atom": 23.27, "density_g_per_cm3": 4.8, "formation_energy_eV_per_atom": -0.653, "band_gap_eV": 1.04, "least_direct_gap_eV": 1.16, "magnetic_order": "none"}, "measured": ["Measured at an unlisted temperature: a = 10.797 Å (Hahn and Klingler, Zeitschrift für anorganische und allgemeine Chemie, 1950; COD 9012323). The relaxed volume is 3.5% larger. In the measured cell, the relaxed fractional coordinates put every atom within 0.04 Å of its measured place."], "notes_on_the_results": {"notes": ["Relaxed CdIn₂S₄: space group Fd-3m, 14 atoms in the primitive cell, 23.27 Å³ per atom, 4.80 g/cm³", "Neighbours: Cd has 4 S at 2.54 Å [CdS₄ tetrahedron]. In has 6 S at 2.63 Å [InS₆ octahedron, angles 85 to 95°]. S has 1 Cd at 2.54 Å and 3 In at 2.63 Å. The shortest In–In distance is 3.86 Å.", "Formation energy: −0.653 eV per atom, from hcp Cd (space group P6_3/mmc), tetragonal In (space group I4/mmm) and orthorhombic S₈ (space group Fddd).", "Magnetism: no moments survive from a start with parallel spins.", "Band gap (vdW-DF3-opt2): 1.04 eV, indirect, from a point near k = (0.6, 0.6, 0) to Γ. The least direct gap is 1.16 eV, at Γ. Here k is in the reciprocal axes of the conventional cell."]}, "run_times": {"this_calculation": ["VASP, vdW-DF3-opt2 single point, 2 runs (14 atoms): 59 s (16 k-points, spin-polarised, light settings) and 2.4 min (4×4×4 k-mesh) on 16 vCPUs.", "The learned potential PET-OMat, finite-difference Hessian to precondition DFT's relaxation (14 atoms): 11 s on 4 vCPUs (AMD EPYC).", "VASP, vdW-DF3-opt2 relaxation (14 atoms, 3×3×3 k-mesh, 3 steps): 3.0 min on 16 vCPUs (AMD EPYC).", "VASP, vdW-DF3-opt2 single point with band energies (14 atoms, 3×3×3 k-mesh, bands at 30 k-points): 3.2 min on 16 vCPUs (AMD EPYC).", "Together these used 2.6 vCPU-hours."]}}